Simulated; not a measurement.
{"formula": "C10H7FN2O2", "space_group": "P2_1", "property": "relaxed structure and formation energy", "method": {"name": "r²SCAN+rVV10", "program": "dft", "known_error": "On molecular and organic crystals with hydrogen in our tests, none with a Hubbard U, it put 14 formation energies 0.1 eV per atom below their measured enthalpies, and made volumes 5% too small, on average. Its competing phases and elements may have used any of our builds. Put on one zero, their energies agreed within 0.13 meV per atom in nine of ten, but about one magnetic run in fifty ended in another state."}, "notes": ["The hull is built from a list of measured and predicted phases of these elements, in the same method. Most of those were relaxed by a learned potential and then loosely by DFT, which in a few left the potential's cell as it was.", "The formation energy leaves out zero-point energy, which matters with so much hydrogen, and in our tests those of compounds rich in N–H bonds lay 0.06 to 0.19 eV per atom below their measured enthalpies.", "The cohesive energy is relative to free atoms, and not to free molecules.", "An organic compound can lie far above the hull and still keep, since its bonds change only over high barriers.", "The groups are judged by their atoms' distances, and leave out bonds to metals.", "A label such as C1 counts that element's sites, in the structure's order.", "The formation energy is relative to graphite, H₂ molecules, O₂ molecules, N₂ molecules and F₂ molecules.", "Our list of phases has no other structure of this formula, so none was compared.", "In a crystal of molecules, the gap in r²SCAN+rVV10 was typically 35 to 45% narrower than by G₀W₀ in our tests."], "structure": {"cell": {"a": 3.674, "b": 6.184, "c": 18.682, "beta": 92.5}, "sites": [["C", "2a", 0.0241, 0, 0.2231], ["C", "2a", 0.0625, 0.2646, 0.1288], ["C", "2a", 0.0969, 0.6213, 0.9202], ["C", "2a", 0.1281, 0.2072, 0.2011], ["C", "2a", 0.1404, 0.3564, 0.8251], ["C", "2a", 0.1958, 0.4196, 0.8957], ["C", "2a", 0.2882, 0.3668, 0.2491], ["C", "2a", 0.3007, 0.7418, 0.5773], ["C", "2a", 0.415, 0.042, 0.6448], ["C", "2a", 0.441, 0.3496, 0.3159], ["H", "2a", 0.0614, 0.9493, 0.2783], ["H", "2a", 0.1482, 0.665, 0.9758], ["H", "2a", 0.1419, 0.4241, 0.1109], ["H", "2a", 0.1374, 0.0544, 0.5419], ["H", "2a", 0.2311, 0.1989, 0.808], ["H", "2a", 0.2917, 0.5317, 0.2292], ["H", "2a", 0.4993, 0.0145, 0.3497], ["O", "2a", 0.1895, 0.6256, 0.5285], ["O", "2a", 0.4274, 0.2304, 0.6648], ["N", "2a", 0.2634, 0.9647, 0.5818], ["N", "2a", 0.4867, 0.6758, 0.6389], ["F", "2a", 0.3572, 0.2784, 0.9424]], "relaxed_in": "r²SCAN+rVV10", "before_relaxation": {"source": "a measured one from the Crystallography Open Database", "space_group": "P2_1", "cell": {"a": 3.825, "b": 6.241, "c": 18.988, "beta": 95.25}, "sites": [["C", "2a", 0.0051, 0, 0.2235], ["C", "2a", 0.0619, 0.2515, 0.1308], ["C", "2a", 0.0964, 0.6084, 0.9177], ["C", "2a", 0.1174, 0.2009, 0.2017], ["C", "2a", 0.1545, 0.3572, 0.8244], ["C", "2a", 0.1995, 0.4151, 0.8937], ["C", "2a", 0.2771, 0.361, 0.2506], ["C", "2a", 0.3013, 0.7337, 0.578], ["C", "2a", 0.4189, 0.0326, 0.6435], ["C", "2a", 0.4339, 0.3436, 0.3163], ["H", "2a", 0.039, 0.9625, 0.2711], ["H", "2a", 0.1314, 0.6433, 0.9654], ["H", "2a", 0.1325, 0.3848, 0.1153], ["H", "2a", 0.141, 0.0206, 0.5468], ["H", "2a", 0.23, 0.2242, 0.8097], ["H", "2a", 0.2685, 0.5001, 0.2329], ["H", "2a", 0.493, 0.0426, 0.3503], ["O", "2a", 0.1868, 0.6206, 0.5295], ["O", "2a", 0.4354, 0.2195, 0.6622], ["N", "2a", 0.2659, 0.956, 0.5814], ["N", "2a", 0.4905, 0.6711, 0.6387], ["F", "2a", 0.3552, 0.2708, 0.9412]]}}, "values": {"formation_energy_eV_per_atom": -0.31, "energy_above_hull_meV_per_atom": 236, "cohesive_energy_eV_per_atom": 5.29, "band_gap_eV": 2.53, "gap_is_direct": false, "least_direct_gap_eV": 2.59, "density_g_per_cm3": 1.61, "volume_Å3_per_atom": 9.64, "magnetic_order": "none", "covalent_groups_of_non_metals_per_formula_unit": {"C10H7FN2O2": 1}, "dimensions_of_bonding": 0, "is_polar": true, "nearest_neighbours_Å": {"H–N": 1.02, "C–H": 1.08, "C–O": 1.22, "C–C": 1.35, "C–F": 1.35}, "neighbours": {"C1, C2, C3, C5 and C7": "1 H at 1.08 to 1.09 Å and 2 C at 1.35 to 1.44 Å (C–C–C 118 to 132°)", "C4": "3 C (1 at 1.40, 1 at 1.41 and 1 at 1.44 Å)", "C6": "1 F at 1.35 Å and 2 C at 1.38 Å", "C8": "1 O at 1.22 Å and 2 N at 1.37 and 1.39 Å", "C9": "1 O at 1.22 Å, 1 N at 1.37 Å and 1 C at 1.48 Å", "C10": "2 C at 1.35 and 1.48 Å and 1 N at 1.39 Å", "H1, H2, H3, H5 and H6": "1 C at 1.08 to 1.09 Å", "H4 and H7": "1 N at 1.02 Å, facing 1 O at 1.80 Å (N–H···O 159 to 168°)", "O1 and O2": "1 C at 1.22 Å", "N1 and N2": "1 H at 1.02 Å and 2 C at 1.37 to 1.39 Å (C–N–C 111°)", "F": "1 C at 1.35 Å"}, "lowest_mixture_of_other_formulas": [{"formula": "C", "share_of_atoms": 0.409}, {"formula": "NH4F", "space_group": "P-43m", "share_of_atoms": 0.273, "formation_energy_eV_per_atom": -0.962, "structure_is_from": "our own calculations"}, {"formula": "NH4HCO3", "space_group": "Pccn", "share_of_atoms": 0.227, "formation_energy_eV_per_atom": -0.965, "structure_is_from": "the Materials Project"}, {"formula": "C3H3O3N3", "space_group": "C2/c", "share_of_atoms": 0.091, "formation_energy_eV_per_atom": -0.711, "structure_is_from": "the Materials Project"}], "energy_above_that_mixture_meV_per_atom": 236}, "measured": ["Measured at an unlisted temperature: a = 3.825 Å, b = 6.241 Å, c = 18.988 Å and β = 95.25° (Jia et al., Acta Crystallographica E, 2005; COD 2206813). The relaxed volume is 6.0% smaller. In the measured cell, the relaxed fractional coordinates put every atom but H within 0.09 Å of its measured place, and every H within 0.23 Å. A measured place of H is often rough, above all where it was found with X-rays, which hardly see H and put it too near the atom that it is bonded to.", "Measured: volume 10.26 Å³/atom (293 K, diffraction)."], "notes_on_the_results": {"notes": ["DFT reaches this structure both by itself and after a learned potential has taken the relaxation's first steps. No distortion of lower symmetry was looked for, except any that an order of spins or orbitals brings, so the crystal may be unstable against one.", "Its volume ends 6% smaller than in the measured structure from which it began. The calculation leaves out thermal and zero-point expansion.", "The strongest bonds, judged by their lengths, form separate C₁₀H₇O₂N₂F groups, and the shortest contact between those is H–O at 1.80 Å. Between atoms other than H it is O–N at 2.78 Å.", "The NH₄F in the mixture lies 11 meV per atom below a measured form, which is in space group P6_3mc (COD 2107259).", "No moments survive from a start with parallel spins.", "The band gap is indirect, from a point near k = (0.22, 0.4, 0) to Γ. The least direct gap lies at Γ. Here k is in the reciprocal axes of the conventional cell."]}, "run_times": {"relaxation_and_ground_state": ["The learned potential PET-MAD, first guess at the structure, which DFT may not use (44 atoms): 27 s on 4 vCPUs (AMD EPYC).", "r²SCAN+rVV10 single point, 2 runs (44 atoms, 20 k-points, spin-polarised): 13 to 17 s each on 16 vCPUs (AMD EPYC).", "r²SCAN+rVV10 relaxation, 5 runs (44 atoms): from 9 s (20 k-points, 2 steps) to 26 s (20 k-points, 12 steps) on 16 vCPUs (AMD EPYC), summing to 90 s.", "r²SCAN+rVV10 single point with band energies, 2 runs (44 atoms, 20 k-points): 11 s (bands at 15 k-points) and 20 s (bands at 70 k-points) on 16 vCPUs (AMD EPYC).", "Together these used 42 vCPU-minutes."]}}